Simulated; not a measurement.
{"formula": "Pd6PtIn2", "space_group": "Fmmm", "property": "plasma frequency and Fermi velocity", "method": {"name": "r²SCAN", "program": "The DFT code and BoltzTraP2 26.3.1", "known_error": "In our tests on 28 metals, its plasma frequencies missed the measured ones by 13% in the median and were mostly too high, most of all in the magnets Fe and FeSn, at 1.7 and 2.6 times the measured."}, "notes": ["BoltzTraP2 interpolated the bands from 259 irreducible k-points. The sums over the Fermi surface are at 300 K, without spin–orbit coupling. The plasma frequency is Drude's, unscreened. All electrons are taken to have one mean free path λ, which isn't calculated. Correlations that make electrons heavier are left out."], "values": {"plasma_frequency_eV": 5.67, "rms_fermi_velocity_1e5_m_per_s": 6.71, "resistivity_times_mean_free_path_1e-16_ohm_m2": 10.7, "lowest_plasma_frequency_eV": 5.39, "highest_plasma_frequency_eV": 5.98, "resistivity_times_mean_free_path_along_best_axis_1e-16_ohm_m2": 9.91, "resistivity_times_mean_free_path_along_worst_axis_1e-16_ohm_m2": 11.6}, "structure": {"cell": {"a": 4.142, "b": 11.06, "c": 12.556}, "sites": [["Pd", "8h", 0, 0.3279, 0], ["Pd", "16m", 0, 0.1634, 0.1702], ["Pt", "4a", 0, 0, 0], ["In", "8i", 0, 0, 0.3454]], "relaxed_in": "r²SCAN", "starting_structure": "a calculated one from the Alexandria database"}, "ground_state": {"method": "r²SCAN", "program": "dft", "energy_above_hull_meV_per_atom": 65, "magnetic_order": "none"}, "notes_on_the_results": {"notes": ["The plasma frequency is 5.98 eV along b, 5.64 along a and 5.39 along c, with a root mean square of 5.67. On their own k-mesh, these sums have 0.44 states per eV and atom at the Fermi level.", "The resistivity times λ is 9.91 × 10⁻¹⁶ Ω m² along b, 10.7 along a and 11.6 along c, with a harmonic mean of 10.7."]}, "run_times": {"this_property": ["r²SCAN single point with band energies, 3 runs (9 atoms, 375 k-points): from 6 s (bands at 121 k-points) to 16 s (bands at 320 k-points) on 16 vCPUs (AMD EPYC), summing to 30 s.", "BoltzTraP2, band interpolation and Boltzmann transport, 2 runs (9 atoms, 6 bands): 9 s (259 irreducible k-points) and 10 s (121 irreducible k-points) on 4 vCPUs (AMD EPYC).", "Together these used 9.3 vCPU-minutes."]}}